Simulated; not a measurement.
{"formula": "Cu2PtSi", "space_group": "Imm2", "property": "band gap", "method": {"name": "HSE06, without phonons or spin–orbit coupling", "program": "dft", "known_error": "In our tests HSE06 closed several narrow gaps, of up to 0.3 eV, and an optical one of 0.75 eV. A zero can also be false where the real crystal has a lower symmetry."}, "values": {"band_gap_eV": 0.0, "band_gap_with_spin_orbit_eV": null}, "structure": {"cell": {"a": 3.663, "b": 3.745, "c": 7.36}, "sites": [["Cu", "2a", 0, 0, 0], ["Cu", "2b", 0, 0.5, 0.2407], ["Pt", "2a", 0, 0, 0.485], ["Si", "2b", 0, 0.5, 0.741]], "relaxed_in": "r²SCAN", "starting_structure": "a calculated one from the Alexandria database"}, "ground_state": {"method": "r²SCAN", "program": "dft", "energy_above_hull_meV_per_atom": 81, "band_gap_eV": 0.0, "band_gap_with_spin_orbit_eV": 0.0, "magnetic_order": "none"}, "notes_on_the_results": {"notes": ["HSE06 with spin–orbit coupling wasn't run, since so plain a metal would have no gap with it either."]}, "run_times": {"this_property": ["HSE06 single point with band energies (4 atoms, 384 k-points, bands at 5 k-points): 26 s on 16 vCPUs (Intel Xeon)."]}}